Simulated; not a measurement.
{"formula": "Y3Co2Zn4", "space_group": "C2/m", "property": "plasma frequency and Fermi velocity", "method": {"name": "r²SCAN", "program": "The DFT code and BoltzTraP2 26.3.1", "known_error": "In our tests on 28 metals, its plasma frequencies missed the measured ones by 13% in the median and were mostly too high, most of all in the magnets Fe and FeSn, at 1.7 and 2.6 times the measured."}, "notes": ["BoltzTraP2 interpolated the bands from 853 irreducible k-points. The sums over the Fermi surface are at 300 K, without spin–orbit coupling. The plasma frequency is Drude's, unscreened. All electrons are taken to have one mean free path λ, which isn't calculated. Correlations that make electrons heavier are left out.", "These are the figures of the magnetic order that is given, and can change much with that order.", "The remaining notes are on the crystal's structure and ground state.", "r²SCAN puts the magnetic metals Cr, Fe and Co too low in energy beside many of their compounds, so one that has been made can seem unstable, most of all where that element is among its competing phases.", "r²SCAN can give a metal moments that are too large, or that the real one lacks, and can choose the wrong order."], "values": {"plasma_frequency_eV": 2.78, "rms_fermi_velocity_1e5_m_per_s": 3.52, "resistivity_times_mean_free_path_1e-16_ohm_m2": 24.2, "lowest_plasma_frequency_eV": 1.83, "highest_plasma_frequency_eV": 3.86, "resistivity_times_mean_free_path_along_best_axis_1e-16_ohm_m2": 14.1, "resistivity_times_mean_free_path_along_worst_axis_1e-16_ohm_m2": 42.2}, "structure": {"cell": {"a": 10.603, "b": 4.167, "c": 8.398, "beta": 110.76}, "sites": [["Y", "2a", 0, 0, 0], ["Y", "4i", 0.3235, 0, 0.3421], ["Co", "4i", 0.3931, 0, 0.7283], ["Zn", "4i", 0.0495, 0, 0.3832], ["Zn", "4i", 0.2838, 0, 0.9454]], "relaxed_in": "r²SCAN", "starting_structure": "a calculated one from the Alexandria database"}, "ground_state": {"method": "r²SCAN", "program": "dft", "energy_above_hull_meV_per_atom": 116, "magnetic_order": "antiferromagnetic"}, "notes_on_the_results": {"notes": ["The plasma frequency is 3.86 eV along b, 2.22 at 15° from [10−1] and 1.83 along [101], with a root mean square of 2.78. On their own k-mesh, these sums have 0.46 states per eV and atom at the Fermi level.", "The resistivity times λ is 14.1 × 10⁻¹⁶ Ω m² along b, 34.1 at 14° from [10−1] and 42.2 along [101], with a harmonic mean of 24.2."]}, "run_times": {"this_property": ["r²SCAN single point with band energies, 5 runs (9 atoms, 576 k-points, spin-polarised): from 45 s (bands at 320 k-points) to 2.5 min (bands at 349 k-points) on 16 vCPUs, summing to 7.8 min.", "BoltzTraP2, band interpolation and Boltzmann transport, 3 runs (9 atoms): from 5 s (14 bands, 349 irreducible k-points) to 7 s (14 bands, 853 irreducible k-points) on 4 vCPUs (Intel Xeon), summing to 19 s.", "Together these used 2.1 vCPU-hours."]}}